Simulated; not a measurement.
{"material": "amorphous Al₇₃Si₂₇ oxynitride with 26% N", "family": "silicate glasses and oxynitrides", "design": {"base": "Al", "second": "Si", "second_percent": 27, "third": null, "third_percent": 0, "fourth": null, "fourth_percent": 0, "nitrogen": 26}, "nominal_atomic_percent": {"Al": 29.83, "N": 15.37, "O": 43.76, "Si": 11.03}, "method": "One cell of this glass, which learned potentials quenched from the melt and DFT then relaxed. One cell's values scatter about the glass's. Springs kept the hot anions from pairing. So fast a quench leaves more disorder than a real glass has, and the composition may really crystallise or unmix. VASP then calculated the cells in r²SCAN+rVV10 at one k-point, without spin. A cell counts as relaxed if no force is over 0.15 eV/Å. A learned potential proposes how the ions follow a strain or a field, and directions in which it slides are pinned. That can leave one cell's modulus a fifth too high. The moduli are Voigt's averages, an upper bound. Neighbours are counted within 1.32 times the cation's usual distance to its three nearest anions, and their means are over the cations. The mean bond length averages each kind of bond's median. The formation energy is from the elements' crystals and molecules, whose runs had their own cutoff and k-meshes, with no correction. The electrons' responses are plain r²SCAN's. The spectrum is of independent electrons on a finer mesh, with the empty bands raised by HSE06's shift. Tauc's line is fitted where α is 30,000 to 200,000 per cm, and no gap is given where it ends well below the cells' lowest transitions. The index is at 633 nm, from ε∞ in a finite field, with that spectrum's dispersion.", "check_against_measurements": {"summary": "Against measurements on dense films and bulk glasses of oxides and oxynitrides, this method's mean error, and its root-mean-square error in a change, were: density 1% low and 5% (45 cases); Young's modulus 18% low and 21% (29 cases); index 1% high and 3% (34 cases); dielectric constant κ 3% low and 37% (76 cases); Tauc gap 13% low and 23% (31 cases, and 1 with no value). Over amorphous materials of all sorts, they were 1% high and 2% for 50 bond lengths, and 1% high and 13% for 53 coordination numbers. No formation energy or thermal conductivity was compared.", "properties": {"density": {"bar": "met", "least_change_taken_as_resolved": "12%"}, "Young's modulus": {"bar": "missed, with an error in a change of 21% (23% among films), against a bar of 11% and 64% for predicting no change", "least_change_taken_as_resolved": "26%"}, "refractive index": {"bar": "missed, with an error in a change of 4.1% among films, against a bar of 3.5% and 19% for predicting no change", "least_change_taken_as_resolved": "7%"}, "dielectric constant κ": {"bar": "missed, with an error in a change of 37% (45% among films), against a bar of 15% and 90% for predicting no change", "least_change_taken_as_resolved": "45%"}, "Tauc gap": {"bar": "missed, with an error in a change of 23%, against a bar of 9% and 39% for predicting no change", "least_change_taken_as_resolved": "26%"}, "mean bond length": {"bar": "missed, with an error in a change of 2.7% among films, against a bar of 2% and 22% for predicting no change", "least_change_taken_as_resolved": "4%"}, "mean coordination number": {"bar": "missed, with an error in a change of 13% (15% among films), against a bar of 10% and 69% for predicting no change", "least_change_taken_as_resolved": "17%"}}}, "atoms_in_the_cell": {"Al": 29, "N": 15, "O": 43, "Si": 11}, "density_g_per_cm3": 3.054, "youngs_modulus_gpa": 176.023, "mean_coordination": 4.275, "mean_bond_length_angstrom": 1.788, "formation_energy_ev_per_atom": -2.615, "bulk_modulus_gpa": 129.722, "shear_modulus_gpa": 69.091, "failures": [], "structure_from_the_learned_potential": {"cubic_cell_side_angstrom": 10.276, "positions_angstrom": {"Al": [[5.719, 5.839, 5.593], [5.004, 7.071, 8.186], [10.087, 4.273, 2.826], [1.859, 2.396, 1.734], [3.362, 2.132, 3.96], [0.812, 5.175, 0.519], [1.826, 10.026, 0.732], [4.453, 8.982, 0.359], [0.438, 10.209, 6.577], [0.281, 1.556, 9.167], [3.779, 0.206, 6.372], [4.775, 2.202, 0.76], [2.661, 7.433, 1.678], [6.017, 4.923, 2.565], [1.478, 6.073, 8.284], [4.937, 3.021, 6.461], [3.101, 2.867, 8.317], [8.178, 5.871, 0.364], [7.547, 3.278, 6.379], [9.649, 0.597, 1.592], [3.083, 4.422, 2.722], [7.822, 7.793, 6.222], [7.207, 7.446, 2.95], [9.406, 8.522, 8.802], [2.285, 8.632, 8.242], [2.743, 4.863, 5.807], [3.974, 5.239, 10.255], [5.854, 9.499, 4.704], [5.969, 3.899, 9.136]], "N": [[2.929, 3.839, 4.416], [0.865, 1.318, 0.652], [9.076, 4.041, 6.938], [8.881, 7.517, 10.262], [4.259, 8.564, 4.234], [8.961, 2.444, 9.279], [5.801, 6.287, 3.814], [4.182, 3.336, 9.701], [7.96, 0.606, 0.998], [3.64, 2.341, 2.144], [9.178, 7.842, 2.911], [5.515, 9.803, 6.53], [6.338, 0.503, 3.39], [1.451, 4.169, 1.891], [2.957, 9.27, 1.948]], "O": [[6.377, 8.624, 1.847], [2.853, 9.526, 9.65], [4.495, 4.877, 1.663], [1.019, 6.934, 1.21], [1.398, 8.797, 3.979], [1.453, 2.452, 8.339], [1.195, 5.454, 6.589], [7.091, 6.014, 1.705], [7.622, 2.067, 5.161], [9.03, 6.586, 6.27], [6.498, 2.69, 0.179], [6.232, 6.927, 6.845], [7.205, 8.337, 4.655], [0.016, 5.043, 9.114], [2.281, 5.418, 9.725], [3.924, 6.201, 5.525], [9.719, 9.038, 5.607], [6.335, 2.97, 7.677], [3.019, 6.404, 3.073], [3.219, 7.177, 7.949], [6.511, 3.317, 2.991], [9.51, 2.617, 3.132], [3.928, 7.232, 0.492], [6.187, 4.241, 5.719], [1.523, 1.656, 3.366], [3.894, 1.708, 7.214], [0.226, 1.387, 5.642], [7.878, 8.774, 7.73], [9.432, 5.03, 1.328], [7.716, 4.785, 9.295], [6.93, 0.624, 8.796], [0.202, 9.299, 1.035], [2.186, 9.734, 6.879], [0.743, 7.73, 8.394], [10.178, 10.186, 8.336], [3.19, 0.454, 4.652], [5.464, 8.652, 9.001], [9.997, 4.952, 4.425], [5.254, 0.345, 0.774], [5.307, 5.62, 9.127], [9.723, 0.163, 3.382], [5.019, 2.153, 4.882], [3.642, 4.152, 7.135]], "Si": [[9.066, 4.025, 8.63], [0.063, 1.596, 4.075], [6.463, 2.071, 4.026], [2.915, 9.413, 3.665], [7.622, 1.599, 9.921], [6.397, 9.64, 7.968], [10.021, 8.87, 4.005], [9.85, 5.235, 5.99], [9.853, 7.804, 1.333], [4.229, 6.927, 4.052], [6.566, 10.243, 1.811]]}}, "structure_relaxed_by_dft": {"cubic_cell_side_angstrom": 10.266, "positions_angstrom": {"Al": [[5.742, 5.855, 5.589], [5.012, 7.066, 8.175], [10.049, 4.208, 2.77], [1.873, 2.394, 1.751], [3.385, 2.122, 3.965], [0.812, 5.176, 0.514], [1.805, 10.01, 0.739], [4.468, 8.965, 0.378], [0.423, 10.192, 6.589], [0.292, 1.561, 9.17], [3.766, 0.226, 6.385], [4.768, 2.202, 0.752], [2.649, 7.423, 1.675], [6.013, 4.919, 2.557], [1.478, 6.066, 8.269], [4.912, 3.05, 6.431], [3.091, 2.9, 8.314], [8.158, 5.864, 0.352], [7.537, 3.271, 6.368], [9.63, 0.692, 1.64], [3.085, 4.429, 2.744], [7.867, 7.815, 6.195], [7.188, 7.444, 2.936], [9.395, 8.527, 8.817], [2.284, 8.618, 8.238], [2.756, 4.889, 5.809], [3.974, 5.246, 10.249], [5.841, 9.496, 4.702], [5.961, 3.897, 9.119]], "N": [[3.011, 3.835, 4.442], [0.878, 1.33, 0.665], [9.075, 4.017, 6.936], [8.859, 7.514, 10.258], [4.263, 8.563, 4.215], [8.96, 2.443, 9.29], [5.804, 6.289, 3.802], [4.177, 3.342, 9.696], [7.95, 0.605, 0.997], [3.648, 2.318, 2.154], [9.158, 7.811, 2.921], [5.502, 9.81, 6.531], [6.339, 0.495, 3.381], [1.455, 4.167, 1.898], [2.935, 9.258, 1.96]], "O": [[6.34, 8.614, 1.821], [2.846, 9.504, 9.655], [4.484, 4.868, 1.671], [1.005, 6.934, 1.203], [1.391, 8.769, 4.031], [1.44, 2.487, 8.34], [1.185, 5.455, 6.561], [7.083, 6.011, 1.699], [7.661, 2.083, 5.126], [9.008, 6.541, 6.153], [6.487, 2.695, 0.172], [6.252, 6.935, 6.849], [7.19, 8.336, 4.644], [0.024, 5.045, 9.094], [2.281, 5.426, 9.724], [3.939, 6.217, 5.52], [9.67, 9.012, 5.632], [6.316, 2.968, 7.654], [3.006, 6.398, 3.077], [3.219, 7.168, 7.943], [6.526, 3.318, 2.979], [9.498, 2.5, 2.987], [3.937, 7.22, 0.511], [6.189, 4.247, 5.7], [1.521, 1.687, 3.402], [3.859, 1.748, 7.188], [0.196, 1.375, 5.651], [7.883, 8.773, 7.722], [9.412, 5.0, 1.301], [7.707, 4.776, 9.276], [6.921, 0.629, 8.785], [0.173, 9.319, 1.065], [2.173, 9.732, 6.882], [0.73, 7.724, 8.372], [10.17, 10.186, 8.348], [3.189, 0.452, 4.662], [5.465, 8.642, 8.999], [9.971, 4.794, 4.407], [5.243, 0.354, 0.763], [5.312, 5.621, 9.124], [9.715, 0.131, 3.406], [5.046, 2.129, 4.884], [3.642, 4.193, 7.153]], "Si": [[9.064, 4.016, 8.626], [0.05, 1.571, 4.079], [6.476, 2.064, 4.008], [2.9, 9.395, 3.674], [7.614, 1.602, 9.914], [6.393, 9.63, 7.959], [10.0, 8.832, 4.021], [9.842, 5.183, 5.961], [9.828, 7.813, 1.338], [4.234, 6.927, 4.041], [6.558, 10.235, 1.798]]}}, "run_times": ["melt and quench on the learned potential PET-MAD-S 1.6 (with VASP's single points, to correct its pressure), 6 runs (98 to 100 atoms): 2,518 to 10,465 s each on 4 vCPUs (AMD EPYC, Intel Xeon).", "r²SCAN+rVV10 relaxation in VASP, 6 runs (98 to 100 atoms): 286 to 575 s each on 16 vCPUs (AMD EPYC).", "r²SCAN response to a field in VASP, 4 runs (98 to 100 atoms): 375 to 725 s each on 16 vCPUs (AMD EPYC, Intel Xeon).", "r²SCAN+rVV10 force constants in VASP, 4 runs (98 to 100 atoms): 345 to 1,360 s each on 16 vCPUs (AMD EPYC, Intel Xeon).", "r²SCAN+rVV10 elastic constants in VASP, 6 runs (98 to 100 atoms): 436 to 1,611 s each on 16 vCPUs (AMD EPYC, Intel Xeon).", "HSE06 levels in VASP, 4 runs (98 to 100 atoms): 85 to 122 s each on 16 vCPUs (AMD EPYC, Intel Xeon).", "r²SCAN optical spectrum in VASP, 4 runs (98 to 100 atoms): 289 to 786 s each on 16 vCPUs (AMD EPYC, Intel Xeon)."]}